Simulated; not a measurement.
{"formula": "BaV2O6·H2O", "space_group": "P2_12_12_1", "property": "relaxed structure and ground state", "method": {"name": "revPBE", "program": "dft", "in_general": "The crystal is relaxed with density functional theory in a plane-wave PAW code, using revPBE, a GGA functional, with spin. DFT starts from a learned potential's guess (PET-MAD or PET-OMat) where that lies near the starting structure, and from the starting structure too where the guess goes far. A few collinear magnetic orders are tried wherever a moment survives, and the relaxation keeps the starting symmetry unless such an order lowers it. All this is at 0 K, for perfectly ordered crystals, without zero-point energy, spin–orbit coupling, a Hubbard U or long-range dispersion forces."}, "values": {"volume_Å3_per_atom": 15.81, "density_g_per_cm3": 3.09, "formation_energy_eV_per_atom": -2.146, "band_gap_eV": 3.05, "least_direct_gap_eV": 3.07, "magnetic_order": "none"}, "structure": {"cell": {"a": 7.576, "b": 9.2, "c": 10.887}, "sites": [["Ba", "4a", 0.2065, 0.1286, 0.4752], ["V", "4a", 0.0179, 0.7863, 0.6699], ["V", "4a", 0.1917, 0.5155, 0.4808], ["O", "4a", -0.0191, 0.2573, 0.6789], ["O", "4a", 0.0605, 0.6174, 0.5884], ["O", "4a", 0.0528, 0.403, 0.4061], ["O", "4a", 0.1006, 0.8939, 0.3318], ["O", "4a", 0.1644, 0.5933, 0.0493], ["O", "4a", 0.1972, 0.3606, 0.8775], ["O", "4a", 0.1746, 0.9037, 0.6374], ["H", "4a", 0.0403, 0.9003, 0.2521], ["H", "4a", 0.1526, 0.7967, 0.3361]], "relaxed_in": "revPBE", "starting_structure": "one from the Crystallography Open Database (Avtamonova et al., Izvestiya Akademii Nauk SSSR, Neorganicheskie Materialy, 1988), to which we added H by geometry", "before_relaxation": {"space_group": "P2_12_12_1", "cell": {"a": 7.412, "b": 9.011, "c": 9.741}, "sites": [["Ba", "4a", 0.2448, 0.0999, 0.4794], ["V", "4a", 0.0343, 0.7667, 0.6771], ["V", "4a", 0.2296, 0.4954, 0.4953], ["O", "4a", 0.0089, 0.2387, 0.6584], ["O", "4a", 0.054, 0.5894, 0.5916], ["O", "4a", 0.118, 0.3785, 0.396], ["O", "4a", 0.125, 0.861, 0.321], ["O", "4a", 0.1341, 0.6052, 0.0925], ["O", "4a", 0.144, 0.3736, 0.8959], ["O", "4a", 0.2213, 0.8639, 0.6709], ["H", "4a", 0.0615, 0.8351, 0.2348], ["H", "4a", 0.1735, 0.7696, 0.3637]]}}, "notes_on_the_results": {"notes": ["Relaxed BaV₂O₆·H₂O: space group P2_12_12_1, 48 atoms in the primitive cell, 15.81 Å³ per atom, 3.09 g/cm³", "Neighbours: Ba has 9 O (8 at 2.73 to 3.04 and 1 at 3.58 Å) and 1 V at 3.56 Å [1 more O at 3.80 Å]. V1 and V2 have 4 O at 1.64 to 1.84 Å [VO₄ tetrahedron, uneven bonds, angles 105 to 113°]. O1, O3 and O5 have 1 V at 1.66 to 1.69 Å and 2 Ba at 2.84 to 3.04 Å. O2 has 2 V at 1.80 and 1.82 Å (149° apart) and 1 Ba at 3.58 Å. O4 has 2 H at 0.98 Å (106° apart) and 1 Ba at 2.78 Å. O6 has 2 V at 1.81 and 1.84 Å (145° apart). O7 has 1 V at 1.64 Å and 1 Ba at 2.73 Å. H1 and H2 have 1 O at 0.98 Å, and face 1 O at 1.86 to 1.90 Å (O–H···O 162 to 174°). The shortest V–V distance is 3.48 Å.", "DFT ends in this structure both from the starting structure and from a learned potential's guess.", "Formation energy: −2.146 eV per atom, from bcc Ba (space group Im-3m), bcc V (space group Im-3m), O₂ molecules and H₂ molecules.", "Magnetism: no moments survive from a start with parallel spins.", "Band gap (revPBE): 3.05 eV, indirect, from Γ to a point near k = (0.33, 0.33, 0). The least direct gap is 3.07 eV, at Γ. Here k is in the reciprocal axes of the conventional cell."]}, "run_times": {"this_calculation": ["The learned potential PET-OMat, first guess at the structure, which DFT may not use (48 atoms): 13 s on 4 vCPUs (Intel Xeon).", "revPBE single point, 3 runs (48 atoms): from 23 s (3×3×3 k-mesh, spin-polarised) to 29 s (60 k-points) on 16 vCPUs (AMD EPYC), summing to 75 s.", "revPBE relaxation, 4 runs (48 atoms): from 12 s (3×3×3 k-mesh, 2 steps) to 31 s (3×3×3 k-mesh, 9 steps) on 16 vCPUs, summing to 82 s.", "revPBE single point with band energies, 2 runs (48 atoms, 3×3×3 k-mesh): 20 s (bands at 19 k-points) and 72 s (bands at 48 k-points) on 16 vCPUs.", "Together these used 67 vCPU-minutes."]}}